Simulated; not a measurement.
{"formula": "Mg6NiAg5", "space_group": "Immm", "property": "plasma frequency and Fermi velocity", "method": {"name": "r²SCAN", "program": "The DFT code and BoltzTraP2 26.3.1", "known_error": "In our tests on 28 metals, its plasma frequencies missed the measured ones by 13% in the median and were mostly too high, most of all in the magnets Fe and FeSn, at 1.7 and 2.6 times the measured."}, "notes": ["BoltzTraP2 interpolated the bands from 3112 irreducible k-points. The sums over the Fermi surface are at 300 K, without spin–orbit coupling. The plasma frequency is Drude's, unscreened. All electrons are taken to have one mean free path λ, which isn't calculated. Correlations that make electrons heavier are left out."], "values": {"plasma_frequency_eV": 6.97, "rms_fermi_velocity_1e5_m_per_s": 10.1, "resistivity_times_mean_free_path_1e-16_ohm_m2": 10.7, "lowest_plasma_frequency_eV": 6.74, "highest_plasma_frequency_eV": 7.19, "resistivity_times_mean_free_path_along_best_axis_1e-16_ohm_m2": 10.2, "resistivity_times_mean_free_path_along_worst_axis_1e-16_ohm_m2": 11.3}, "structure": {"cell": {"a": 4.602, "b": 6.545, "c": 13.801}, "sites": [["Mg", "4g", 0, 0.2338, 0], ["Mg", "8l", 0, 0.2587, 0.3405], ["Ni", "2b", 0, 0.5, 0.5], ["Ag", "2c", 0.5, 0.5, 0], ["Ag", "4i", 0, 0, 0.1718], ["Ag", "4j", 0.5, 0, 0.3325]], "relaxed_in": "r²SCAN", "starting_structure": "a calculated one from the Alexandria database"}, "ground_state": {"method": "r²SCAN", "program": "dft", "energy_above_hull_meV_per_atom": 28, "magnetic_order": "none"}, "notes_on_the_results": {"notes": ["The plasma frequency is 7.19 eV along a, 6.97 along b and 6.74 along c, with a root mean square of 6.97. On their own k-mesh, these sums have 0.31 states per eV and atom at the Fermi level.", "The resistivity times λ is 10.2 × 10⁻¹⁶ Ω m² along a, 10.6 along b and 11.3 along c, with a harmonic mean of 10.7."]}, "run_times": {"this_property": ["r²SCAN single point with band energies, 11 runs (12 atoms, 192 k-points): from 6 s (bands at 66 k-points) to 35 s (bands at 1,173 k-points) on 16 vCPUs (AMD EPYC), summing to 4.2 min.", "BoltzTraP2, band interpolation and Boltzmann transport, 5 runs (12 atoms, 7 bands): from 11 s (159 irreducible k-points) to 60 s (3,112 irreducible k-points) on 4 vCPUs (AMD EPYC), summing to 2.0 min.", "Together these used 75 vCPU-minutes."]}}